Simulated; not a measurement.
{"material": "amorphous Si₃N₄", "defect": "C in place of Si", "method": "These results are calculated by density functional theory, in the hybrid HSE06 unless a key names another functional. The film is modelled by 6 periodic cells, with no surface, which were chosen from 32 for a low energy, a wide gap and few dangling bonds. First learned NEP potentials quenched them from the melt at about 20 K/ps and a chosen density, with springs against gas molecules, and the learned PET-MAD-S 1.6 annealed those. r²SCAN then aged each by keeping whichever of over 100 local disturbances lowered it, and r²SCAN+rVV10 relaxed it to zero stress. Plain r²SCAN then relaxed its atoms once more. Each site is a random Si atom of a cell. The film only relaxes about the defect, and isn't melted or annealed with it, so an impurity that was there during growth may be bonded otherwise. Our plane-wave PAW DFT code relaxed each charge at fixed volume and spin, first in r²SCAN (500 eV) from distorted starts and from the neighbouring charges' structures, and then in HSE06 (450 eV) from the best of those, at Γ. Spin–orbit coupling and zero-point motion are left out. Charged cells have Kumagai and Oba's correction, and vertical levels that of Gake et al., both in our own code, with the film's dielectric constants from perturbation theory in r²SCAN, at Γ in one to three of its cells.", "known_error": "In our tests, mostly on vacancies, H and main-group guests in oxides and nitrides, a site's thermodynamic level in HSE06 moved by 0.05 eV in VASP at the same structures (root mean square), by 0.2 in a cell four times as large, and by 0.2 with 60% more starts, which moved a mean of six sites by 0.1. Most hardly moved, and a few by 1 eV or more. Those starts moved HSE06's vertical levels by 0.4 eV, and formation energies in both HSE06 and r²SCAN by 0.2, apart from two sites in Si₃N₄. Where we compared them, HSE06's gaps of such cells lay from about 1.5 eV under measured ones (SiO₂ and AlN) to about 1 over (Nb₂O₅), so whether a level near an edge is in a real film's gap isn't settled.", "check_against_measurements": "We found no measured level of an identified defect in an amorphous nitride. In HSE06, eleven vertical levels in amorphous oxides were 0.9 eV from measured absorption, photoemission and detrapping energies (root mean square), which misses our bar of 0.6, though an absorption also has the attraction that these leave out. The error in a change was 1.2 eV, against 2.1 for predicting none. HSE06's thermodynamic levels in two silicate glasses failed against redox potentials in melts: under 80% of pairs were in order, and changes were worse than predicting none. A melt compensates each charge and these cells don't, and the errors follow the defect's charge, by about 1 eV for each unit.", "definitions": "A level is the Fermi level at which two relaxed charges are equal in energy, whatever barrier lies between them. A vertical level keeps the atoms of its first charge, and has no attraction between electron and hole. Each method's edges are its own highest filled and lowest empty levels of the same cell with nothing added. They can be tail states, and they and the film's own traps can lie on the miscoordinated atoms that a fast quench leaves. U is the level at which a charge gains an electron less that at which it loses one. It is given only at sites where every carrier is on or beside the defect, and the spin on the C changes in both steps with no bond between anions made or broken, so its mean needn't be the difference of the mean levels. A carrier counts as spread if under about half of it lies in a sphere of 15 atoms' volume. So small a cell can't hold a shallow, hydrogen-like state. A state with no unpaired electron is spin-restricted. Each method has its own state of each charge, which is the lowest that it found, except that one with a spread carrier has to be 0.7 eV lower to count, and one with a carrier trapped elsewhere 0.5 eV. Charges that weren't tried can be lower, as the film itself can trap further carriers. A bond is any contact within 0.45 Å of the covalent radii's sum that no third atom bridges at over 80°. Formation energies have the Fermi level at the method's own valence edge, and exchange atoms with graphite and Si. They leave out what the glass itself gained, where undoing the defect shows a gain. If the C held all the change, its formal valence would be the charge plus 4.", "charges_tried": ["+1", "0", "−1", "−2"], "sites": 6, "levels": [{"charges": "+1/0", "above_valence_edge_in_hse06_ev": {"mean": 0.55, "standard_deviation": 0.24, "sites": 6}, "below_conduction_edge_in_hse06_ev": {"mean": 3.66, "standard_deviation": 0.11, "sites": 6}, "above_valence_edge_by_site_in_hse06_ev": [0.93, 0.72, 0.56, 0.47, 0.3, 0.35], "above_valence_edge_where_all_carriers_are_on_or_beside_the_defect_in_hse06_ev": {"mean": 0.3, "sites": 1}, "above_valence_edge_in_r2scan_ev": {"mean": 0.04, "standard_deviation": 0.2, "sites": 6}, "notes_on_hse06": ["At 5 of the 6 sites a carrier lies mainly on the film's atoms beyond the defect's first neighbours at charge +1, in a trap that the film has anyway or that the defect made.", "At 1 of the 6 sites the spin changes on the atoms beside the C, and hardly on the C itself."]}, {"charges": "0/−1", "above_valence_edge_in_hse06_ev": {"mean": 3.0, "standard_deviation": 0.37, "sites": 6}, "below_conduction_edge_in_hse06_ev": {"mean": 1.21, "standard_deviation": 0.28, "sites": 6}, "above_valence_edge_by_site_in_hse06_ev": [3.2, 3.11, 3.46, 3.11, 2.72, 2.42], "above_valence_edge_where_all_carriers_are_on_or_beside_the_defect_in_hse06_ev": {"mean": 3.06, "standard_deviation": 0.38, "sites": 5}, "above_valence_edge_in_r2scan_ev": {"mean": 2.27, "standard_deviation": 0.35, "sites": 6}, "notes_on_hse06": ["At 2 of the 6 sites the spin changes on the atoms beside the C, and hardly on the C itself.", "At 1 of the 6 sites a carrier lies mainly on the film's atoms beyond the defect's first neighbours at charge −1, in a trap that the film has anyway or that the defect made."]}, {"charges": "−1/−2", "above_valence_edge_in_hse06_ev": {"mean": 2.4, "standard_deviation": 0.96, "sites": 6}, "below_conduction_edge_in_hse06_ev": {"mean": 1.81, "standard_deviation": 0.94, "sites": 6}, "above_valence_edge_by_site_in_hse06_ev": [3.83, 1.66, 2.49, 1.25, 3.16, 2.03], "above_valence_edge_where_all_carriers_are_on_or_beside_the_defect_in_hse06_ev": {"mean": 2.25, "standard_deviation": 0.99, "sites": 5}, "above_valence_edge_in_r2scan_ev": {"mean": 1.75, "standard_deviation": 0.87, "sites": 6}, "notes_on_hse06": ["At 2 of the 6 sites the spin changes on the atoms beside the C, and hardly on the C itself.", "At 1 of the 6 sites a carrier lies mainly on the film's atoms beyond the defect's first neighbours at charge −1, in a trap that the film has anyway or that the defect made."]}, {"charges": "0/−2", "above_valence_edge_in_hse06_ev": {"mean": 2.7, "standard_deviation": 0.53, "sites": 6}, "below_conduction_edge_in_hse06_ev": {"mean": 1.51, "standard_deviation": 0.47, "sites": 6}, "above_valence_edge_by_site_in_hse06_ev": [3.51, 2.39, 2.98, 2.18, 2.94, 2.23], "above_valence_edge_in_r2scan_ev": {"mean": 2.01, "standard_deviation": 0.49, "sites": 6}}], "vertical_levels": [{"from_charge": "+1", "to_charge": "0", "above_valence_edge_in_hse06_ev": {"mean": 1.07, "sites": 1}, "below_conduction_edge_in_hse06_ev": {"mean": 3.03, "sites": 1}, "above_valence_edge_by_site_in_hse06_ev": [null, null, null, null, 1.07, null], "notes_on_hse06": ["At 5 of the 6 sites there is no value, as a carrier lay away from the defect, the orbital nearest the gap wasn't the defect's, the changed state wasn't found on it, or a calculation failed. The mean leaves such sites out."]}, {"from_charge": "0", "to_charge": "−1", "above_valence_edge_in_hse06_ev": {"mean": 3.83, "standard_deviation": 0.66, "sites": 2}, "below_conduction_edge_in_hse06_ev": {"mean": 0.36, "standard_deviation": 0.26, "sites": 2}, "above_valence_edge_by_site_in_hse06_ev": [null, 4.3, null, null, null, 3.36], "notes_on_hse06": ["At 4 of the 6 sites there is no value, as a carrier lay away from the defect, the orbital nearest the gap wasn't the defect's, the changed state wasn't found on it, or a calculation failed. The mean leaves such sites out."]}, {"from_charge": "−1", "to_charge": "0", "above_valence_edge_in_hse06_ev": {"mean": 1.58, "standard_deviation": 0.34, "sites": 5}, "below_conduction_edge_in_hse06_ev": {"mean": 2.65, "standard_deviation": 0.28, "sites": 5}, "above_valence_edge_by_site_in_hse06_ev": [2.06, 1.52, 1.27, 1.77, null, 1.28], "notes_on_hse06": ["At 1 of the 6 sites there is no value, as a carrier lay away from the defect, the orbital nearest the gap wasn't the defect's, the changed state wasn't found on it, or a calculation failed. The mean leaves such sites out."]}, {"from_charge": "−1", "to_charge": "−2", "above_valence_edge_in_hse06_ev": {"mean": 4.02, "standard_deviation": 0.01, "sites": 2}, "below_conduction_edge_in_hse06_ev": {"mean": 0.31, "standard_deviation": 0.2, "sites": 2}, "above_valence_edge_by_site_in_hse06_ev": [null, 4.02, 4.02, null, null, null], "notes_on_hse06": ["At 4 of the 6 sites there is no value, as a carrier lay away from the defect, the orbital nearest the gap wasn't the defect's, the changed state wasn't found on it, or a calculation failed. The mean leaves such sites out."]}], "u_by_charge_in_hse06_ev": {"−1": {"mean": -0.41, "standard_deviation": 1.04, "sites": 3}}, "states_in_hse06": [{"charge": "+1", "sites_by_where_its_carriers_lie": {"some trapped elsewhere in the film": 5, "on or beside the defect": 1}, "sites_where_it_is_the_lowest_of_the_charges_tried_somewhere_in_the_gap": 6, "sites_by_unpaired_electrons": {"1": 6}, "sites_by_element_with_most_spin": {"N": 6}, "the_guests_spin_and_bonds_are_of": "the 1 of these sites with no carrier elsewhere", "spin_on_the_added_C_where_the_state_has_unpaired_electrons": {"mean": -0.01, "sites": 1}, "bonds_of_the_added_C": {"N": {"mean_number": 4.0, "mean_length_angstrom": 1.49}}, "formation_energy_in_r2scan_ev": {"mean": 4.41, "standard_deviation": 0.96, "sites": 6}}, {"charge": "0", "sites_where_it_is_the_lowest_of_the_charges_tried_somewhere_in_the_gap": 6, "sites_by_unpaired_electrons": {"0": 6}, "bonds_of_the_added_C": {"N": {"mean_number": 3.5, "mean_length_angstrom": 1.44}}, "formation_energy_in_r2scan_ev": {"mean": 4.45, "standard_deviation": 1.13, "sites": 6}}, {"charge": "−1", "sites_by_where_its_carriers_lie": {"on or beside the defect": 5, "some trapped elsewhere in the film": 1}, "sites_where_it_is_the_lowest_of_the_charges_tried_somewhere_in_the_gap": 2, "sites_by_unpaired_electrons": {"1": 6}, "sites_by_element_with_most_spin": {"C": 3, "Si": 3}, "the_guests_spin_and_bonds_are_of": "the 5 of these sites with no carrier elsewhere", "spin_on_the_added_C_where_the_state_has_unpaired_electrons": {"mean": 0.3, "standard_deviation": 0.31, "sites": 5}, "bonds_of_the_added_C": {"N": {"mean_number": 3.2, "mean_length_angstrom": 1.42}}, "formation_energy_in_r2scan_ev": {"mean": 6.72, "standard_deviation": 1.24, "sites": 6}}, {"charge": "−2", "sites_by_where_its_carriers_lie": {"on or beside the defect": 6}, "sites_where_it_is_the_lowest_of_the_charges_tried_somewhere_in_the_gap": 6, "sites_by_unpaired_electrons": {"0": 6}, "bonds_of_the_added_C": {"N": {"mean_number": 2.3, "mean_length_angstrom": 1.38}, "Si": {"mean_number": 0.8, "mean_length_angstrom": 1.96}}, "formation_energy_in_r2scan_ev": {"mean": 8.47, "standard_deviation": 1.82, "sites": 6}}], "film": {"cells": 6, "atoms_in_a_cell": {"N": 64, "Si": 48}, "atoms_of_all_its_cells_by_number_of_bonds_in_r2scan": {"N": {"2": 9, "3": 355, "4": 20}, "Si": {"4": 277, "5": 11}}, "density_in_r2scan_rvv10_g_per_cm3": 3.07, "static_dielectric_constant_in_r2scan": 8.51, "electronic_dielectric_constant_in_r2scan": 4.21, "gap_in_hse06_ev": 4.21, "gap_in_r2scan_ev": 3.29, "cells_found_to_trap_one_hole_stably_with_nothing_added_in_hse06": "6 of 6", "level_of_that_hole_above_valence_edge_in_hse06_ev": {"mean": 0.37, "standard_deviation": 0.08, "sites": 6}, "cells_found_to_trap_one_electron_stably_with_nothing_added_in_hse06": "6 of 6", "level_of_that_electron_above_valence_edge_in_hse06_ev": {"mean": 3.05, "standard_deviation": 0.23, "sites": 6}}, "run_times": ["a batch of r²SCAN relaxations in our DFT code, 102 runs (112 atoms): 10 to 408 s each on 16 vCPUs (AMD EPYC).", "a batch of HSE06 relaxations in our DFT code, 38 runs (112 atoms): 22 to 541 s each on 16 vCPUs (AMD EPYC).", "a batch of HSE06 single points in our DFT code, 6 runs (112 atoms): 23 to 85 s each on 16 vCPUs (AMD EPYC)."]}